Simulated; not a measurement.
{"material": "amorphous Sr₀.₆Hf₀.₄O₁.₄ on Si", "family": "amorphous insulators on silicon, germanium and other cubic channels", "design": {"channel": "Si", "host": "Sr", "guest": "Hf", "share": 0.4, "nitrogen": 0}, "what": "one periodic stack of amorphous Sr₀.₆Hf₀.₄O₁.₄ and Si(001), with two interfaces", "formula": "Hf18Sr27O79Si88", "method": "A stack is periodic, with two abrupt interfaces on Si(001), and has no native oxide, interlayer, hydrogen or fixed charge. The insulator has just enough extra anions to take the electrons of the faces' cut bonds. The insulator was melted and quenched between the faces by the learned potential PET-MAD, with every mass set to 25 u, under restraints that keep the channel whole, its back bonds free of anions, the anions apart and the film unpolarised. Then r²SCAN relaxed it for up to about eight steps at one k-point, with the channel's inner planes held, and lined up the two sides by the potentials at their atoms. The insulator's edges are medians over 6 cells of the glass alone, which PET-MAD quenched and r²SCAN relaxed. They are from PBE0 with 1/ε∞ of exact exchange, in one snapshot of PET-MAD's zero-point and 300 K vibrations. The channel's edges are HSE06's at r²SCAN's lattice, with the valence edge raised as spin–orbit coupling raises r²SCAN's. The code is our DFT code, but for the channel's lattice and spin–orbit shift and the glass's ε∞, which are VASP's.", "check_against_measurements": {"summary": "This method failed its check, against internal photoemission from one group on 12 channels and photoemission from seven groups on silicon. Between channels, a change in the insulator's conduction edge over the channel's valence edge was 0.68 eV off (root mean square), where 0.5 was allowed and predicting no change gives 0.70. A change of insulator was 0.69 eV off for electrons, against 0.64, and 0.87 for holes, against 0.92. Without silica, both were about twice as far off as predicting no change. Against internal photoemission, the conduction edges of insulators other than silica lay 0.5 eV too low on silicon, on average, and 0.5 eV too high on germanium. Barriers for holes were 0.7 eV too high on average, and Al₂O₃'s and HfO₂'s on silicon 0.9 to 2.3 eV too high. Nine of the alloy channels weren't compared, SiGe among them. The channel's gap, which the barrier for electrons subtracts, is unchecked, as are the density, the permittivity and the bonds.", "properties": {}}, "caveats": ["The potential feels no long-range field, and it sets where the ions near the interface end up, and so the interface's dipole. Melting eight pairs again in r²SCAN moved their mean barriers by up to 0.7 eV, and the standard errors leave that out.", "A stack has a gap if r²SCAN gives it over 0.3 eV at its one k-point. The others are averaged in, and the mean is unsound if they are the majority.", "By our own rule, a cell is partly crystallised if its cations' strongest Bragg peak is over half a perfect crystal's. Glassy ones have 0.15 to 0.4 of it, and some lie between.", "The hybrid's gaps of these glasses can miss those of real films by about 2 eV either way. Silica's is 9.9 eV against a measured 8.9 (Afanas'ev and Stesmans, 2000)."], "this_stack": {"electron_barrier_ev": 1.423, "hole_barrier_ev": 3.029, "r2scan_gap_at_one_k_point_ev": 1.162}, "mean_of_all_stacks": {"electron_barrier_ev": 1.389, "hole_barrier_ev": 3.064, "percent_with_a_gap": 100.0}, "partly_crystallised": false, "strongest_bragg_peak_of_the_cations": 0.214, "mean_atom_of_the_channel_faces": {"bonds_to_insulator_anions": 2.0, "bonds_to_insulator_cations": 0.0, "bonds_along_the_face": 0.0, "share_with_under_four_bonds": 0.0}, "largest_force_left_ev_angstrom": 0.098, "quench_ps": 13.8, "structure_from_learned_potential": {"lattice_angstrom": [[10.88, 0.0, 0.0], [0.0, 10.88, 0.0], [0.0, 0.0, 33.238]], "sites_fractional": [["Si", 0.9756, 0.9807, 0.4084], ["Si", 0.2708, 0.267, 0.4103], ["Si", 0.0203, 0.5288, 0.41], ["Si", 0.2252, 0.7366, 0.4109], ["Si", 0.5181, 0.0229, 0.4118], ["Si", 0.7326, 0.232, 0.4069], ["Si", 0.4774, 0.4829, 0.4105], ["Si", 0.7709, 0.7724, 0.409], ["Si", 0.1244, 0.377, 0.3704], ["Si", 0.3739, 0.1234, 0.3697], ["Si", 0.1197, 0.8738, 0.3683], ["Si", 0.3718, 0.6287, 0.3703], ["Si", 0.6244, 0.38, 0.3692], ["Si", 0.8737, 0.1239, 0.3668], ["Si", 0.6231, 0.8773, 0.3696], ["Si", 0.8787, 0.6313, 0.368], ["Si", 0.0015, 0.2516, 0.3281], ["Si", 0.2487, 0.9989, 0.3284], ["Si", 0.0007, 0.7512, 0.3259], ["Si", 0.2504, 0.5003, 0.3282], ["Si", 0.4998, 0.2505, 0.328], ["Si", 0.7473, 0.9992, 0.3268], ["Si", 0.4995, 0.7503, 0.3286], ["Si", 0.7519, 0.5026, 0.3283], ["Si", 0.125, 0.125, 0.2864], ["Si", 0.375, 0.375, 0.2864], ["Si", 0.125, 0.625, 0.2864], ["Si", 0.375, 0.875, 0.2864], ["Si", 0.625, 0.125, 0.2864], ["Si", 0.875, 0.375, 0.2864], ["Si", 0.625, 0.625, 0.2864], ["Si", 0.875, 0.875, 0.2864], ["Si", 0.0, 0.0, 0.2455], ["Si", 0.25, 0.25, 0.2455], ["Si", 0.0, 0.5, 0.2455], ["Si", 0.25, 0.75, 0.2455], ["Si", 0.5, 0.0, 0.2455], ["Si", 0.75, 0.25, 0.2455], ["Si", 0.5, 0.5, 0.2455], ["Si", 0.75, 0.75, 0.2455], ["Si", 0.125, 0.375, 0.2046], ["Si", 0.375, 0.125, 0.2046], ["Si", 0.125, 0.875, 0.2046], ["Si", 0.375, 0.625, 0.2046], ["Si", 0.625, 0.375, 0.2046], ["Si", 0.875, 0.125, 0.2046], ["Si", 0.625, 0.875, 0.2046], ["Si", 0.875, 0.625, 0.2046], ["Si", 0.0, 0.25, 0.1637], ["Si", 0.25, 0.0, 0.1637], ["Si", 0.0, 0.75, 0.1637], ["Si", 0.25, 0.5, 0.1637], ["Si", 0.5, 0.25, 0.1637], ["Si", 0.75, 0.0, 0.1637], ["Si", 0.5, 0.75, 0.1637], ["Si", 0.75, 0.5, 0.1637], ["Si", 0.125, 0.125, 0.1227], ["Si", 0.375, 0.375, 0.1227], ["Si", 0.125, 0.625, 0.1227], ["Si", 0.375, 0.875, 0.1227], ["Si", 0.625, 0.125, 0.1227], ["Si", 0.875, 0.375, 0.1227], ["Si", 0.625, 0.625, 0.1227], ["Si", 0.875, 0.875, 0.1227], ["Si", 0.0019, 0.9975, 0.0815], ["Si", 0.2544, 0.2452, 0.0848], ["Si", 0.9971, 0.505, 0.0808], ["Si", 0.2469, 0.7525, 0.0805], ["Si", 0.5019, 0.0005, 0.0804], ["Si", 0.7468, 0.2528, 0.0813], ["Si", 0.4989, 0.5027, 0.0814], ["Si", 0.7532, 0.7505, 0.0806], ["Si", 0.1287, 0.3693, 0.0472], ["Si", 0.3765, 0.1301, 0.0407], ["Si", 0.1271, 0.877, 0.0373], ["Si", 0.3711, 0.6277, 0.0402], ["Si", 0.6281, 0.3831, 0.0396], ["Si", 0.8739, 0.1254, 0.0428], ["Si", 0.6309, 0.8785, 0.039], ["Si", 0.881, 0.6347, 0.0363], ["Si", 0.018, 0.2361, 0.0059], ["Si", 0.232, 0.0295, 0.9991], ["Si", 0.9866, 0.7786, 0.9913], ["Si", 0.2599, 0.4749, 0.005], ["Si", 0.48, 0.2784, 0.0011], ["Si", 0.7774, 0.9886, 0.9984], ["Si", 0.517, 0.7346, 0.0009], ["Si", 0.7312, 0.5314, 0.9981], ["Sr", 0.3933, 0.3577, 0.4983], ["O", 0.8394, 0.8297, 0.7903], ["O", 0.0372, 0.7446, 0.9466], ["O", 0.1217, 0.3531, 0.6155], ["Sr", 0.4969, 0.7554, 0.4664], ["O", 0.4087, 0.0172, 0.7611], ["O", 0.8219, 0.7593, 0.7047], ["O", 0.224, 0.1045, 0.8316], ["O", 0.5765, 0.5812, 0.8932], ["O", 0.6974, 0.3533, 0.8906], ["Sr", 0.7153, 0.6332, 0.7691], ["Hf", 0.2988, 0.4062, 0.6028], ["O", 0.7849, 0.5275, 0.8321], ["O", 0.9606, 0.4865, 0.8909], ["Sr", 0.4961, 0.017, 0.9364], ["O", 0.7796, 0.4984, 0.954], ["Hf", 0.9423, 0.7926, 0.6549], ["O", 0.2356, 0.2243, 0.4559], ["Hf", 0.5766, 0.6038, 0.5667], ["O", 0.9567, 0.4742, 0.4493], ["O", 0.2787, 0.8025, 0.4504], ["O", 0.2674, 0.5553, 0.6331], ["O", 0.1284, 0.3652, 0.8232], ["Hf", 0.0051, 0.7168, 0.8854], ["O", 0.0558, 0.6273, 0.8329], ["Hf", 0.5668, 0.2878, 0.5856], ["O", 0.6182, 0.103, 0.8807], ["O", 0.7041, 0.3644, 0.6149], ["O", 0.2668, 0.283, 0.5551], ["O", 0.9545, 0.4915, 0.7611], ["Sr", 0.8891, 0.4647, 0.5815], ["O", 0.5193, 0.748, 0.5379], ["Hf", 0.8664, 0.3099, 0.7458], ["O", 0.7814, 0.1169, 0.7494], ["Sr", 0.7611, 0.909, 0.8582], ["Sr", 0.7442, 0.4981, 0.4713], ["O", 0.4832, 0.9864, 0.4578], ["O", 0.5795, 0.1124, 0.5988], ["O", 0.497, 0.5574, 0.7939], ["Sr", 0.3903, 0.0924, 0.6458], ["O", 0.8697, 0.8805, 0.4223], ["O", 0.6214, 0.6791, 0.6174], ["O", 0.9578, 0.1345, 0.6031], ["Hf", 0.0381, 0.1108, 0.7084], ["O", 0.2415, 0.4365, 0.8962], ["O", 0.5206, 0.2507, 0.7629], ["Sr", 0.2856, 0.2282, 0.7633], ["O", 0.3848, 0.8802, 0.659], ["O", 0.6159, 0.6271, 0.9896], ["O", 0.2833, 0.727, 0.7686], ["Sr", 0.2778, 0.5512, 0.8334], ["O", 0.7266, 0.4146, 0.7277], ["Hf", 0.2338, 0.2676, 0.8589], ["O", 0.7226, 0.0545, 0.9585], ["O", 0.9272, 0.2571, 0.6896], ["Sr", 0.4661, 0.3946, 0.9139], ["O", 0.7266, 0.5473, 0.5414], ["Sr", 0.5851, 0.8131, 0.6763], ["Sr", 0.5205, 0.3608, 0.7008], ["Hf", 0.9594, 0.4577, 0.8208], ["O", 0.4715, 0.7909, 0.9576], ["O", 0.5151, 0.5222, 0.4561], ["O", 0.8071, 0.981, 0.537], ["O", 0.2773, 0.9971, 0.9546], ["Sr", 0.6419, 0.9025, 0.5765], ["O", 0.9707, 0.3033, 0.9655], ["Sr", 0.9963, 0.1009, 0.8154], ["O", 0.565, 0.1311, 0.688], ["O", 0.8164, 0.9021, 0.6181], ["O", 0.8638, 0.3012, 0.8072], ["O", 0.1255, 0.2315, 0.9063], ["Hf", 0.7605, 0.5317, 0.8938], ["O", 0.9168, 0.9823, 0.6849], ["Hf", 0.9465, 0.9739, 0.5753], ["O", 0.3727, 0.3834, 0.987], ["Sr", 0.0582, 0.0257, 0.9214], ["O", 0.8263, 0.7121, 0.8903], ["O", 0.0458, 0.8414, 0.6038], ["O", 0.0983, 0.0535, 0.543], ["Sr", 0.6107, 0.3557, 0.8186], ["O", 0.8758, 0.1038, 0.8833], ["O", 0.0352, 0.0444, 0.447], ["Hf", 0.7401, 0.1827, 0.9104], ["O", 0.5309, 0.2292, 0.9583], ["Hf", 0.4725, 0.7293, 0.8998], ["O", 0.9252, 0.6095, 0.64], ["O", 0.4259, 0.3105, 0.631], ["Hf", 0.4022, 0.5992, 0.7471], ["O", 0.1139, 0.1251, 0.9915], ["O", 0.7821, 0.27, 0.4514], ["O", 0.6442, 0.9102, 0.7389], ["Hf", 0.09, 0.2247, 0.5695], ["O", 0.0299, 0.9681, 0.7525], ["Sr", 0.2608, 0.8994, 0.7192], ["O", 0.0166, 0.8813, 0.8664], ["O", 0.5435, 0.6216, 0.7101], ["Hf", 0.8291, 0.9248, 0.7394], ["Hf", 0.5728, 0.0853, 0.7441], ["O", 0.9863, 0.3209, 0.5354], ["O", 0.2123, 0.1098, 0.694], ["Sr", 0.043, 0.7317, 0.7677], ["Sr", 0.2423, 0.7637, 0.6226], ["O", 0.8857, 0.8924, 0.9823], ["Sr", 0.2263, 0.0049, 0.4796], ["O", 0.4028, 0.3231, 0.8476], ["O", 0.7098, 0.7091, 0.4475], ["O", 0.4511, 0.4628, 0.5671], ["Sr", 0.3495, 0.9134, 0.8244], ["O", 0.0475, 0.2217, 0.7555], ["O", 0.1304, 0.6247, 0.4232], ["O", 0.164, 0.5076, 0.9695], ["O", 0.6269, 0.1277, 0.4191], ["O", 0.3178, 0.4485, 0.7306], ["Sr", 0.7335, 0.5463, 0.6668], ["Sr", 0.6825, 0.1082, 0.4936], ["Sr", 0.0054, 0.263, 0.4659], ["O", 0.3773, 0.3718, 0.4203], ["O", 0.5771, 0.2704, 0.5265], ["O", 0.317, 0.7268, 0.8729], ["Sr", 0.7772, 0.1359, 0.6487], ["Hf", 0.0845, 0.4028, 0.9265], ["O", 0.5359, 0.8667, 0.8714], ["Sr", 0.0992, 0.5007, 0.6783], ["O", 0.1007, 0.7536, 0.6852]]}, "structure_after_r2scan": {"lattice_angstrom": [[10.88, 0.0, 0.0], [0.0, 10.88, 0.0], [0.0, 0.0, 33.238]], "sites_fractional": [["Si", 0.9711, 0.9832, 0.4088], ["Si", 0.2704, 0.264, 0.4084], ["Si", 0.0207, 0.5291, 0.4096], ["Si", 0.225, 0.737, 0.4101], ["Si", 0.5201, 0.0211, 0.4109], ["Si", 0.7323, 0.2323, 0.4061], ["Si", 0.4759, 0.4798, 0.4099], ["Si", 0.7677, 0.7748, 0.4084], ["Si", 0.1233, 0.3765, 0.3702], ["Si", 0.375, 0.1216, 0.3689], ["Si", 0.1184, 0.8764, 0.3691], ["Si", 0.372, 0.6286, 0.3702], ["Si", 0.6239, 0.3804, 0.3687], ["Si", 0.8725, 0.1247, 0.3662], ["Si", 0.6229, 0.8779, 0.3685], ["Si", 0.8774, 0.6318, 0.3684], ["Si", 0.0013, 0.2515, 0.3277], ["Si", 0.248, 0.9982, 0.3281], ["Si", 0.0007, 0.7516, 0.3263], ["Si", 0.2502, 0.4998, 0.3281], ["Si", 0.5001, 0.2498, 0.3276], ["Si", 0.7476, 0.9993, 0.3262], ["Si", 0.4993, 0.7497, 0.3282], ["Si", 0.7523, 0.5031, 0.328], ["Si", 0.125, 0.125, 0.2864], ["Si", 0.375, 0.375, 0.2864], ["Si", 0.125, 0.625, 0.2864], ["Si", 0.375, 0.875, 0.2864], ["Si", 0.625, 0.125, 0.2864], ["Si", 0.875, 0.375, 0.2864], ["Si", 0.625, 0.625, 0.2864], ["Si", 0.875, 0.875, 0.2864], ["Si", 0.0, 0.0, 0.2455], ["Si", 0.25, 0.25, 0.2455], ["Si", 0.0, 0.5, 0.2455], ["Si", 0.25, 0.75, 0.2455], ["Si", 0.5, 0.0, 0.2455], ["Si", 0.75, 0.25, 0.2455], ["Si", 0.5, 0.5, 0.2455], ["Si", 0.75, 0.75, 0.2455], ["Si", 0.125, 0.375, 0.2046], ["Si", 0.375, 0.125, 0.2046], ["Si", 0.125, 0.875, 0.2046], ["Si", 0.375, 0.625, 0.2046], ["Si", 0.625, 0.375, 0.2046], ["Si", 0.875, 0.125, 0.2046], ["Si", 0.625, 0.875, 0.2046], ["Si", 0.875, 0.625, 0.2046], ["Si", 0.0, 0.25, 0.1637], ["Si", 0.25, 0.0, 0.1637], ["Si", 0.0, 0.75, 0.1637], ["Si", 0.25, 0.5, 0.1637], ["Si", 0.5, 0.25, 0.1637], ["Si", 0.75, 0.0, 0.1637], ["Si", 0.5, 0.75, 0.1637], ["Si", 0.75, 0.5, 0.1637], ["Si", 0.125, 0.125, 0.1227], ["Si", 0.375, 0.375, 0.1227], ["Si", 0.125, 0.625, 0.1227], ["Si", 0.375, 0.875, 0.1227], ["Si", 0.625, 0.125, 0.1227], ["Si", 0.875, 0.375, 0.1227], ["Si", 0.625, 0.625, 0.1227], ["Si", 0.875, 0.875, 0.1227], ["Si", 0.0028, 0.9956, 0.0817], ["Si", 0.2543, 0.2446, 0.0848], ["Si", 0.9979, 0.5035, 0.0809], ["Si", 0.248, 0.7504, 0.0807], ["Si", 0.5026, 0.9989, 0.0807], ["Si", 0.7472, 0.2518, 0.0816], ["Si", 0.4996, 0.5006, 0.0814], ["Si", 0.7541, 0.7484, 0.0807], ["Si", 0.1264, 0.3665, 0.047], ["Si", 0.376, 0.1262, 0.0411], ["Si", 0.1264, 0.8729, 0.0375], ["Si", 0.3692, 0.6225, 0.04], ["Si", 0.6275, 0.3794, 0.0393], ["Si", 0.8723, 0.1218, 0.0434], ["Si", 0.6292, 0.8744, 0.0393], ["Si", 0.8799, 0.6299, 0.0359], ["Si", 0.0168, 0.23, 0.0065], ["Si", 0.2312, 0.025, 0.9998], ["Si", 0.985, 0.7744, 0.992], ["Si", 0.2587, 0.4686, 0.0044], ["Si", 0.4794, 0.2731, 0.0016], ["Si", 0.7766, 0.9831, 0.9996], ["Si", 0.5165, 0.7284, 0.0018], ["Si", 0.7297, 0.5265, 0.9977], ["Sr", 0.4102, 0.3255, 0.496], ["O", 0.8356, 0.7951, 0.7908], ["O", 0.0336, 0.7406, 0.9467], ["O", 0.1472, 0.2957, 0.6204], ["Sr", 0.4912, 0.7468, 0.4673], ["O", 0.4083, 0.98, 0.7629], ["O", 0.8275, 0.7217, 0.7047], ["O", 0.2193, 0.0882, 0.8313], ["O", 0.5737, 0.5708, 0.8928], ["O", 0.6946, 0.3393, 0.8907], ["Sr", 0.7061, 0.6087, 0.7693], ["Hf", 0.306, 0.3705, 0.599], ["O", 0.7828, 0.5057, 0.8314], ["O", 0.9577, 0.4667, 0.8902], ["Sr", 0.4933, 0.0077, 0.9383], ["O", 0.7773, 0.4907, 0.9536], ["Hf", 0.9447, 0.7609, 0.6544], ["O", 0.2363, 0.2153, 0.4535], ["Hf", 0.5733, 0.577, 0.565], ["O", 0.9615, 0.4769, 0.4502], ["O", 0.2771, 0.7992, 0.4506], ["O", 0.2584, 0.5279, 0.6213], ["O", 0.1324, 0.351, 0.8219], ["Hf", 0.0059, 0.7043, 0.8852], ["O", 0.0539, 0.6101, 0.833], ["Hf", 0.5766, 0.2547, 0.5851], ["O", 0.6162, 0.0885, 0.8808], ["O", 0.7133, 0.334, 0.6139], ["O", 0.2605, 0.2662, 0.5499], ["O", 0.9607, 0.4653, 0.7614], ["Sr", 0.8813, 0.4498, 0.5781], ["O", 0.507, 0.7237, 0.5398], ["Hf", 0.8804, 0.2967, 0.7471], ["O", 0.7706, 0.0688, 0.757], ["Sr", 0.7569, 0.8921, 0.858], ["Sr", 0.7459, 0.5005, 0.4666], ["O", 0.4882, 0.9777, 0.4566], ["O", 0.5849, 0.0808, 0.6009], ["O", 0.4904, 0.5175, 0.7912], ["Sr", 0.3898, 0.0655, 0.6467], ["O", 0.8637, 0.8844, 0.423], ["O", 0.6264, 0.6413, 0.6163], ["O", 0.9548, 0.1052, 0.603], ["Hf", 0.0371, 0.0765, 0.7102], ["O", 0.2401, 0.4196, 0.895], ["O", 0.5184, 0.214, 0.7627], ["Sr", 0.2852, 0.1962, 0.7626], ["O", 0.3864, 0.8509, 0.6568], ["O", 0.6162, 0.6236, 0.9883], ["O", 0.2769, 0.681, 0.7647], ["Sr", 0.2776, 0.5376, 0.8327], ["O", 0.7288, 0.3862, 0.7297], ["Hf", 0.2325, 0.2516, 0.8589], ["O", 0.7205, 0.0476, 0.9595], ["O", 0.9221, 0.222, 0.6921], ["Sr", 0.4643, 0.3815, 0.9132], ["O", 0.7225, 0.5314, 0.5375], ["Sr", 0.5855, 0.7809, 0.6735], ["Sr", 0.5286, 0.3221, 0.7008], ["Hf", 0.9602, 0.438, 0.8232], ["O", 0.467, 0.7831, 0.9585], ["O", 0.5165, 0.5149, 0.4557], ["O", 0.8118, 0.9503, 0.5364], ["O", 0.2751, 0.9914, 0.9549], ["Sr", 0.6437, 0.8768, 0.5747], ["O", 0.9681, 0.294, 0.9655], ["Sr", 0.9928, 0.0719, 0.8164], ["O", 0.5663, 0.0944, 0.6896], ["O", 0.8172, 0.872, 0.6178], ["O", 0.8689, 0.2795, 0.8078], ["O", 0.1224, 0.2165, 0.906], ["Hf", 0.7569, 0.5173, 0.893], ["O", 0.9132, 0.9501, 0.686], ["Hf", 0.948, 0.9446, 0.5754], ["O", 0.3726, 0.3779, 0.9869], ["Sr", 0.0527, 0.0115, 0.9236], ["O", 0.8276, 0.6964, 0.8888], ["O", 0.0464, 0.8111, 0.603], ["O", 0.1043, 0.0259, 0.5452], ["Sr", 0.6113, 0.3225, 0.8178], ["O", 0.8726, 0.0868, 0.8841], ["O", 0.0247, 0.0471, 0.4487], ["Hf", 0.7376, 0.1688, 0.9107], ["O", 0.5296, 0.2211, 0.9588], ["Hf", 0.4684, 0.7165, 0.9015], ["O", 0.9289, 0.5789, 0.6387], ["O", 0.4355, 0.2801, 0.6289], ["Hf", 0.3994, 0.5592, 0.7436], ["O", 0.114, 0.1212, 0.9918], ["O", 0.7874, 0.2697, 0.4499], ["O", 0.6406, 0.8681, 0.7371], ["Hf", 0.0901, 0.196, 0.5709], ["O", 0.0288, 0.9349, 0.7532], ["Sr", 0.2653, 0.8627, 0.718], ["O", 0.0169, 0.8683, 0.8664], ["O", 0.5422, 0.59, 0.7083], ["Hf", 0.8251, 0.8906, 0.7404], ["Hf", 0.5742, 0.0471, 0.7458], ["O", 0.9861, 0.298, 0.5383], ["O", 0.2114, 0.0735, 0.6961], ["Sr", 0.0391, 0.6972, 0.7647], ["Sr", 0.2462, 0.74, 0.6169], ["O", 0.886, 0.8896, 0.9825], ["Sr", 0.2192, 0.9983, 0.4788], ["O", 0.4048, 0.2967, 0.8491], ["O", 0.7046, 0.7129, 0.447], ["O", 0.4632, 0.4252, 0.5643], ["Sr", 0.3439, 0.902, 0.8276], ["O", 0.0492, 0.1905, 0.7565], ["O", 0.1283, 0.6274, 0.4224], ["O", 0.1657, 0.4978, 0.9676], ["O", 0.6261, 0.1291, 0.4191], ["O", 0.3197, 0.4101, 0.7235], ["Sr", 0.7393, 0.5156, 0.6677], ["Sr", 0.709, 0.0856, 0.4898], ["Sr", 0.012, 0.2683, 0.4665], ["O", 0.376, 0.3688, 0.4196], ["O", 0.5865, 0.2277, 0.5266], ["O", 0.3144, 0.713, 0.8735], ["Sr", 0.7786, 0.1034, 0.6488], ["Hf", 0.0835, 0.3877, 0.9264], ["O", 0.5324, 0.8527, 0.8731], ["Sr", 0.1136, 0.4719, 0.6738], ["O", 0.1052, 0.7227, 0.683]]}, "definitions": "The barrier for holes is the channel's valence edge less the insulator's, and that for electrons is the insulator's conduction edge less the channel's. By our own rule, the glass's valence edge passes over one filled level for every 20 anions, which in oxides usually puts it 0.2 to 0.7 eV under the highest, and with nitrogen can put it further. Its conduction edge passes over up to as many empty levels that are spread over fewer than ten atoms.", "run_times": ["r²SCAN and HSE06 on the channel's crystal in our DFT code (8 atoms): 26 s on 16 vCPUs (Intel Xeon).", "melt, quench and vibrations of the glass with PET-MAD, 6 runs (101 atoms): 1,459 to 1,551 s each on 4 vCPUs (AMD EPYC).", "r²SCAN relaxation of the glass in our DFT code, 6 runs (101 atoms): 190 to 636 s each on 16 vCPUs (AMD EPYC, Intel Xeon).", "levels of the glass in our DFT code, once with HSE06 and twice with dielectric-dependent PBE0, 6 runs (101 atoms): 449 to 887 s each on 16 vCPUs (AMD EPYC, Intel Xeon).", "melt and quench of the insulator on the channel with PET-MAD, 10 runs (212 atoms): 566 to 1,265 s each on 16 vCPUs (AMD EPYC, Intel Xeon).", "r²SCAN relaxation of the stack in our DFT code, 10 runs (212 atoms): 195 to 474 s each on 16 vCPUs (AMD EPYC, Intel Xeon)."]}